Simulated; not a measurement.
{"formula": "Ba2V5O9", "space_group": "P4/mmm", "property": "relaxed structure and formation energy", "method": {"name": "r²SCAN+U (U = 1 eV on V)", "program": "dft", "known_error": "On oxides and halides with a U in our tests, it missed measured formation enthalpies by 0.03 eV per atom and volumes by 1% on average. Its competing phases and elements may have used one too. Put on one zero, their energies agreed within 0.13 meV per atom in nine of ten, but about one magnetic run in fifty ended in another state."}, "notes": ["The hull is built from a list of measured and predicted phases of these elements, in the same method. Most of those were relaxed by a learned potential and then loosely by DFT, which in a few left the potential's cell as it was.", "The energies of the metals with a U, and of O₂, F₂ and Cl₂, each have a shift that is fitted to measured formation enthalpies.", "The states at the Fermi level are averaged over about 0.1 eV.", "A label such as V1 counts that element's sites, in the structure's order.", "The formation energy is relative to bcc Ba, V's fitted energy and O₂'s fitted energy.", "Our list of phases has no other structure of this formula, so none was compared.", "r²SCAN+U can choose the wrong magnetic order, or give one to a crystal that really has none."], "caution": "Some of these results are doubtful; see the notes after them.", "values": {"formation_energy_eV_per_atom": -2.55, "energy_above_hull_meV_per_atom": 106, "band_gap_eV": 0.0, "states_at_fermi_level_per_eV_per_atom": 0.1, "unenhanced_sommerfeld_coefficient_mJ_per_K2_per_mol_of_atoms": 0.23, "density_g_per_cm3": 5.88, "volume_Å3_per_atom": 11.89, "magnetic_order": "antiferromagnetic", "kind_of_order_is_decided_in_this_method": false, "net_moment_μB_per_formula_unit": 0.0, "dimensions_of_bonding": 3, "is_polar": false, "nearest_neighbours_Å": {"V–O": 1.88, "Ba–O": 2.77}, "neighbours": {"Ba": "12 O (4 at 2.77, 4 at 2.82 and 4 at 2.89 Å) [BaO₁₂ cuboctahedron]", "V1": "6 O (2 at 1.88 and 4 at 2.00 Å) [VO₆ octahedron]", "V2": "4 O (2 at 1.95 and 2 at 2.00 Å) and 8 V (4 at 2.82 and 4 at 2.89 Å)", "V3": "5 O (1 at 1.99 and 4 at 2.00 Å) and 4 V at 2.89 Å [VO₅ square pyramid]", "O1": "4 V at 2.00 Å", "O2 and O3": "2 V at 1.88 to 2.00 Å (180° apart) and 4 Ba at 2.77 to 2.82 Å", "O4": "3 V (1 at 1.95 and 2 at 2.00 Å) and 2 Ba at 2.89 Å"}, "shortest_distances_of_other_pairs_Å": {"Ba–V": 3.42, "Ba–Ba": 3.85}, "lowest_mixture_of_other_formulas": [{"formula": "BaV10O15", "space_group": "Cmce", "share_of_atoms": 0.483, "formation_energy_eV_per_atom": -2.559, "structure_is_from": "the Materials Project"}, {"formula": "Ba3V2O8", "space_group": "R-3m", "share_of_atoms": 0.461, "formation_energy_eV_per_atom": -3.077, "structure_is_from": "the Materials Project"}, {"formula": "V", "share_of_atoms": 0.056}], "energy_above_that_mixture_meV_per_atom": 106}, "structure": {"cell": {"a": 3.993, "c": 11.933}, "sites": [["Ba", "2g", 0, 0, 0.1613], ["V", "1c", 0.5, 0.5, 0], ["V", "2e", 0, 0.5, 0.5], ["V", "2h", 0.5, 0.5, 0.3247], ["O", "1b", 0, 0, 0.5], ["O", "2f", 0, 0.5, 0], ["O", "2h", 0.5, 0.5, 0.158], ["O", "4i", 0, 0.5, 0.3369]], "relaxed_in": "r²SCAN+U (U = 1 eV on V)", "before_relaxation": {"source": "a guess, made by putting other elements into another crystal's structure, and relaxing or resizing it with learned potentials", "space_group": "P4/mmm", "cell": {"a": 3.935, "c": 11.734}, "sites": [["Ba", "2g", 0, 0, 0.1661], ["V", "1c", 0.5, 0.5, 0], ["V", "2e", 0, 0.5, 0.5], ["V", "2h", 0.5, 0.5, 0.3348], ["O", "1b", 0, 0, 0.5], ["O", "2f", 0, 0.5, 0], ["O", "2h", 0.5, 0.5, 0.1657], ["O", "4i", 0, 0.5, 0.3365]]}}, "notes_on_the_results": {"notes": ["DFT reaches this structure both by itself and after a learned potential has taken the relaxation's first steps. No distortion of lower symmetry was looked for, except any that an order of spins or orbitals brings, so the crystal may be unstable against one.", "The lowest calculated mixture of competing phases rests on the fitted energy of V, with which that metal's compounds are usually off by 0.1 eV for each of its atoms, and seldom by over 0.3. Alloys and other metal-rich compounds of V are left out in r²SCAN+U, and one of them might lower the mixture.", "The magnetic order is undecided, since the states that were compared may fill their orbitals differently.", "The V ions lie on a symmetry axis and, by a rough count from the net moment, may have their d level partly filled, and no run started from a Jahn–Teller distortion that alternates from ion to ion. So r²SCAN+U could have missed a gap that needs such a distortion, or an order of the orbitals or charges.", "In its magnetic order, a distortion shifts atoms by up to 0.02 Å, which is averaged out in the structure that is given.", "Occupations of the d shells' natural orbitals, out of 1 for each spin, with U = 1 eV on V: V1, majority 0.89, 0.34, 0.31 × 2, 0.29 and minority 0.30, 0.28, 0.18 × 2, 0.14; V2, majority 0.90 × 2, 0.41, 0.27, 0.18 and minority 0.31, 0.24, 0.14, 0.12, 0.09; V3, majority 0.93, 0.87, 0.30, 0.27, 0.26 and minority 0.25, 0.22, 0.12, 0.11, 0.09.", "The electrons with a U may settle in several states, and this is the lowest that a search found in this cell.", "It has no gap, as the valence and conduction bands overlap, by at least 0.60 eV.", "The crystal comes out as a metal with its U, which suits insulators: a U favours moments, and an order of charges or orbitals that would open a gap can be missed."]}, "run_times": {"relaxation_and_ground_state": ["The learned potential PET-OMat, first guess at the structure, which DFT may not use (16 atoms): 9 s on 4 vCPUs (Intel Xeon).", "r²SCAN+U single point, 28 runs: from 8 s (16 atoms, 128 k-points, light settings) to 57 s (16 atoms, 128 k-points, spin-polarised, light settings) on 4 vCPUs (AMD EPYC), summing to 12 min.", "r²SCAN+U single point, 27 runs (spin-polarised): from 15 s (32 atoms, 64 k-points, light settings) to 4.1 min (32 atoms, 216 k-points) on 16 vCPUs, summing to 26 min.", "r²SCAN+U search for the lowest filling of the orbitals, 4 runs (16 k-points, spin-polarised, light settings): from 38 s (32 atoms) to 3.7 min (16 atoms) on 4 vCPUs (AMD EPYC), summing to 8.7 min.", "r²SCAN+U relaxation, 16 runs: from 13 s (16 atoms, 243 k-points, 7 steps) to 4.0 min (32 atoms, 100 k-points, spin-polarised, 7 steps) on 16 vCPUs, summing to 22 min.", "r²SCAN+U single point (16 atoms, 50 k-points, spin-polarised): 3.1 min on 4 vCPUs (AMD EPYC).", "r²SCAN+U single point (16 atoms, 128 k-points, spin-polarised, light settings): 3.2 min on 16 vCPUs (Intel Xeon).", "r²SCAN+U single point with band energies, 3 runs (32 atoms, 256 k-points, spin-polarised): from 66 s (bands at 20 k-points) to 3.2 min (bands at 213 k-points) on 16 vCPUs (AMD EPYC), summing to 6.1 min.", "Together these used 17 vCPU-hours."]}}